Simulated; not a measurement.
{"formula": "C14H13Cl2NO4", "space_group": "P-1", "property": "spin–orbit splittings at the band edges", "method": {"name": "r²SCAN with spin–orbit coupling", "program": "dft", "known_error": "In our tests on 11 semiconductors with no atom heavier than tellurium, r²SCAN's split-off energies were typically 5% under the measured ones (in Carrier and Wei, arXiv:cond-mat/0403409), while its gaps are usually too narrow, and its spin splittings have had only one test against measurement (Sakano et al., arXiv:1205.3005)."}, "notes": ["The bands, and so the gap, were made self-consistent with spin–orbit coupling, with no atom moved.", "The crystal has an inversion, which with time reversal keeps every level twofold, so no band's spins are split.", "Coordinates of k are in the reciprocal axes of the conventional cell.", "The remaining notes are on the crystal's structure and ground state.", "In a crystal of molecules, the gap in r²SCAN+rVV10 was typically 35 to 45% narrower than by G₀W₀ in our tests."], "caution": "The crystal's structure or ground state is in some doubt; see the notes after the results.", "values": {"r²SCAN_gap_without_the_coupling_eV": 4.32, "r²SCAN_gap_with_the_coupling_eV": 4.32, "valence_top_at": "Γ", "conduction_bottom_at": "near k = (0.4, 0.19, −0.16)", "valence_spin_splitting_meV": 0, "valence_spin_splitting_coefficient_α_eV_Å": 0, "conduction_spin_splitting_meV": 0, "conduction_spin_splitting_coefficient_α_eV_Å": 0}, "structure": {"cell": {"a": 8.94, "b": 9.251, "c": 9.235, "alpha": 80.77, "beta": 84.85, "gamma": 66.64}, "sites": [["C", "2i", -0.0223, 0.2819, 0.0524], ["C", "2i", 0.0265, 0.033, 0.2075], ["C", "2i", 0.0741, 0.1223, 0.0911], ["C", "2i", 0.0936, 0.5116, 0.3533], ["C", "2i", 0.1222, 0.8962, 0.7207], ["C", "2i", 0.1682, 0.6506, 0.8712], ["C", "2i", 0.1765, 0.358, 0.3457], ["C", "2i", 0.191, 0.5751, 0.4304], ["C", "2i", 0.2275, 0.7382, 0.7603], ["C", "2i", 0.3373, 0.3052, 0.4178], ["C", "2i", 0.3934, 0.6639, 0.6939], ["C", "2i", 0.4881, 0.8644, 0.7775], ["C", "2i", 0.5019, 0.1155, 0.7596], ["C", "2i", 0.4735, 0.2768, 0.2994], ["H", "2i", -0.0244, 0.5867, 0.3085], ["H", "2i", 0.0152, 0.3548, 0.9654], ["H", "2i", 0.1022, 0.9095, 0.2422], ["H", "2i", 0.1251, 0.641, 0.52], ["H", "2i", 0.1434, 0.2807, 0.2904], ["H", "2i", 0.1875, 0.067, 0.0309], ["H", "2i", 0.3244, 0.607, 0.2654], ["H", "2i", 0.3651, 0.1983, 0.4979], ["H", "2i", 0.3703, 0.1814, 0.7549], ["H", "2i", 0.4038, 0.6049, 0.5985], ["H", "2i", 0.4347, 0.8198, 0.311], ["H", "2i", 0.4924, 0.605, 0.897], ["H", "2i", 0.4601, 0.9081, 0.1274], ["O", "2i", 0.2515, 0.6751, 0.3361], ["O", "2i", 0.3216, 0.434, 0.4922], ["O", "2i", 0.4158, 0.8811, 0.8952], ["O", "2i", 0.4561, 0.0318, 0.2994], ["N", "2i", 0.4713, 0.4216, 0.2067], ["Cl", "2i", 0.1802, 1.0103, 0.5761], ["Cl", "2i", 0.2781, 0.4467, 0.9136]], "relaxed_in": "r²SCAN+rVV10", "starting_structure": "a measured one from the Crystallography Open Database"}, "ground_state": {"method": "r²SCAN+rVV10", "program": "dft", "energy_above_hull_meV_per_atom": 334, "magnetic_order": "none"}, "notes_on_the_results": {"notes": ["Without the coupling, neither edge is a threefold level that lies clear of the other bands, so no split-off energy is given.", "The remaining notes are on the crystal's structure and ground state.", "The crystal's relaxation moved far from the starting structure.", "Its volume ends 7% smaller than in the measured structure from which it began. The calculation leaves out thermal and zero-point expansion."]}, "run_times": {"this_property": ["r²SCAN single point, 2 runs (68 atoms): 17 s (3×3×3 k-mesh) and 41 s (64 k-points) on 16 vCPUs (Intel Xeon).", "r²SCAN single point with band energies, 3 runs (68 atoms, 3×3×3 k-mesh): from 30 s (bands at 30 k-points) to 84 s (bands at 77 k-points) on 16 vCPUs (Intel Xeon), summing to 2.5 min.", "r²SCAN+SOC single point with band energies (68 atoms, 3×3×3 k-mesh, with a search for the band edges over many further k-points): 1.8 min on 16 vCPUs (Intel Xeon).", "Together these used 85 vCPU-minutes."]}}